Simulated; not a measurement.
{"formula": "K3P", "space_group": "P6_3/mmc", "property": "effective masses", "method": {"name": "r²SCAN+rVV10 without spin–orbit coupling or phonons, as the bare bands' conductivity masses, averaged over each edge's carriers at 300 K", "program": "The DFT code and BoltzTraP2 26.3.1", "known_error": "We have no test on bands as narrow as its holes', whose masses depend strongly on the functional, and whose real carriers often hop as small polarons, while in our tests the electrons' masses of 12 semiconductors were 8% off HSE06's."}, "notes": ["A carrier's mass is the harmonic mean over directions.", "The distance to the next band is the least at one k-point, among the states within 0.1 eV of the edge."], "caution": "The crystal's structure or ground state is in some doubt; see the notes after the results.", "structure": {"cell": {"a": 5.636, "c": 9.96}, "sites": [["K", "2b", 0, 0, 0.25], ["K", "4f", "1/3", "2/3", 0.5814], ["P", "2c", "1/3", "2/3", 0.25]], "relaxed_in": "r²SCAN+rVV10", "starting_structure": "a calculated one from the Materials Project"}, "values": {"electron_mass_mₑ": 0.2, "electron_masses_by_direction_mₑ": {"in the ab plane": 0.23, "along c": 0.17}, "electron_density_of_states_mass_mₑ": 0.19, "effective_density_of_conduction_states_at_300_K_per_cm3": 2.1e+18, "conduction_bottom_at": "Γ", "distance_to_the_next_conduction_band_eV": 2.29, "hole_mass_mₑ": 3.9, "hole_masses_by_direction_mₑ": {"in the ab plane": 4.0, "along c": 3.7}, "hole_density_of_states_mass_mₑ": 11, "effective_density_of_valence_states_at_300_K_per_cm3": 9.2e+20, "valence_top_at": "M", "distance_to_the_next_valence_band_eV": 0.0}, "ground_state": {"method": "r²SCAN+rVV10", "program": "dft", "energy_above_hull_meV_per_atom": 0, "magnetic_order": "none"}, "notes_on_the_results": {"notes": ["The remaining notes are on the crystal's structure and ground state.", "At its size, the gap in r²SCAN+rVV10 is typically 20 to 40% too narrow, by our tests, and can be under half the real one."]}, "run_times": {"this_property": ["r²SCAN+rVV10 single point with band energies, 3 runs (8 atoms, 144 k-points): from 8 s (bands at 1 k-point) to 10 s (bands at 30 k-points) on 4 vCPUs (AMD EPYC), summing to 27 s.", "r²SCAN+rVV10 single point with band energies, 4 runs (8 atoms, 144 k-points): from 5 s (bands at 163 k-points) to 9 s (bands at 320 k-points) on 16 vCPUs (AMD EPYC), summing to 28 s.", "BoltzTraP2, band interpolation and Boltzmann transport (8 atoms, 6 bands, 318 irreducible k-points): 28 s on 4 vCPUs (AMD EPYC).", "Together these used 11 vCPU-minutes."]}}